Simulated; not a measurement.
{"formula": "AgIn2AsS2", "space_group": "I-4m2", "property": "point defect", "of": {"defect": "O on As's site"}, "method": {"name": "HSE06 supercell at one k-point, with the atoms held where r²SCAN+rVV10 left them after a search in PBEsol, and corrected for its size", "program": "VASP 6.6.1, with our DFT code for the band gap and the permittivities, and pydefect 0.10.1 for the correction"}, "notes": ["Charges from +1 to −1 were calculated, in a supercell of 54 atoms whose images lie 12.5 Å apart. There, at one mean-value k-point, away from Γ, VASP relaxed eight defect structures with PBEsol, and then, with r²SCAN+rVV10, the best at each charge that the defect held. A relaxation stops, often at its first step in the second functional, once it is predicted to gain under 4 meV more in the first or 8 meV in the second, and that gain is counted. One that runs out of steps may have up to 50 meV left. The size correction (after Kumagai and Oba) uses a static permittivity of 9.9 to 12.2 by axis, from our DFT code's perturbation theory with r²SCAN. That functional gives this crystal a direct gap of only 0.28 eV, so the permittivity is a rough one, from a coarse k-mesh that avoids the points of high symmetry.", "A shallow level's depth isn't the hybrid's own, since the model takes its mass and permittivity from the study in r²SCAN.", "The remaining notes are on the crystal's structure and ground state.", "r²SCAN+rVV10 puts Cu's and Ag's filled d levels too high, so such a compound's gap is typically 0.6 to 1.1 eV too narrow, and can close."], "caution": "Some of these results are doubtful; see the notes after them.", "structure": {"cell": {"a": 4.153, "c": 17.762}, "sites": [["Ag", "2a", 0, 0, 0], ["In", "4e", 0, 0, 0.3378], ["As", "2c", 0, 0.5, 0.25], ["S", "4f", 0, 0.5, 0.5826]], "relaxed_in": "r²SCAN+rVV10", "starting_structure": "a calculated one, made by putting other elements into a structure from the Materials Project or the Crystallography Open Database and relaxing it with the learned potential PET-OMat"}, "values": {"host_band_gap_eV": 0.8, "stable_charges": [1, 0], "transition_levels": [{"charges": "+1/0", "above_valence_band_eV": 0.8, "below_conduction_band_eV": 0.0, "kind": "shallow donor"}]}, "ground_state": {"method": "r²SCAN+rVV10", "program": "our DFT code", "energy_above_hull_meV_per_atom": 54, "magnetic_order": "none"}, "notes_on_the_results": {"notes": ["VASP then ran HSE06 on three of the defect's structures and on the perfect cell, with the atoms held. Those are the states that were stable in r²SCAN or might become so, and the hybrid hasn't tested any other charge. The valence-band top is the perfect cell's highest level, moved by r²SCAN's step from its k-point to the true top, and the gap of 0.8 eV is HSE06's by our DFT code.", "As the Fermi level rises through the gap, the defect's charge goes from +1 to 0. (+1/0) is shallow: no deeper state of its electron was found, and a hydrogen-like model with a calculated band mass of 0.094 free-electron masses binds it by under 0.01 eV. No negative state was found to be stable in the gap (though the crossing (+1/−1) lies only 0.04 eV inside the conduction band).", "Counting from the valence-band top, the study from r²SCAN+rVV10's energies, in the same gap, has (+1/−1) at 0.72 eV.", "At a charge of +1, it has 4 In at 2.31 to 2.34 Å, where As had 4 In at 2.60 Å.", "With so narrow a gap in r²SCAN the bands are far from parabolic, so the band mass is rough, and so is a shallow level's depth. Only the nearest neighbours are listed, so longer bonds may be left out."], "on_the_method": {"known_error": "Twenty donors' levels were 0.13 eV from measured ones on average, but the eight deeper than 0.1 eV were 0.3 off and the worst 1.2."}}, "run_times": {"this_property": ["Our DFT code, r²SCAN single point, 2 runs (6 atoms): 6 s (64 k-points) and 10 s (243 k-points) on 4 vCPUs (Intel Xeon).", "Our DFT code, r²SCAN single point with band energies, 3 runs (6 atoms, 144 k-points): from 9 s (bands at 3 k-points) to 32 s (bands at 87 k-points) on 4 vCPUs, summing to 57 s.", "Our DFT code, HSE06 single point, 2 runs (6 atoms, 147 k-points): 35 to 60 s each on 16 vCPUs (AMD EPYC).", "Our DFT code, HSE06 single point with band energies (6 atoms, 147 k-points, bands at 3 k-points): 84 s on 16 vCPUs (AMD EPYC).", "Our DFT code, r²SCAN single point with band energies (6 atoms, 147 k-points, bands at 4 k-points): 7 s on 4 vCPUs (AMD EPYC).", "Our DFT code, r²SCAN DFPT permittivity and Born charges with their ground state (6 atoms, 64 k-points): 3.4 min on 4 vCPUs (AMD EPYC).", "Our DFT code, r²SCAN DFPT Γ-point phonons with their ground state (6 atoms, 64 k-points): 12 min on 4 vCPUs (AMD EPYC).", "pydefect, finite-size charge corrections, 9 runs: 2 to 3 s each on 4 vCPUs (AMD EPYC), summing to 23 s.", "Its runs, timed or not, include those on the perfect crystal, and the semilocal search for the defect's structures."]}}